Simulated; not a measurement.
{"series": "A molecule breaks one of a surface atom's bonds (the etchant: Cl₂; the proton's relay: none; the surface: amorphous SiO₂ with 4.1 OH per nm²; the site: 3; the atom's end groups at first: F; the kind of bond: one to the solid; the earlier steps' gas: HF)", "what_changes": "the number of earlier steps on that atom", "about": "These values are gathered from the members' own records, and the series may have further members that aren't given here. A pair of members is compared in the methods that have both. The methods disagree on it if two put it in opposite orders, each by more than any stated margin, and it's otherwise too close to tell if one is within that margin. Signs are counted likewise. A percentage is null where the mean size is within the margin. Agreement between methods doesn't show that they're right.", "quantities": [{"quantity": "the barrier from the lowest earlier minimum on the surface to the saddle, in eV", "methods_and_checks": ["Plane-wave PAW DFT on slabs in VASP 6.6.1, with no zero-point terms. A learned potential proposed the structures, r²SCAN+rVV10 converged them, and any other method is a single point on those. Where 17 saddles from the same search were set against experiments, mostly for small molecules on silicon and metals, r²SCAN+rVV10's energy from the gas was off by 0.38 eV on average (70% of their mean size), and too low in 16. Against seven measured activation energies of eliminations from silanes, halodisilanes and germanes in the gas, r²SCAN+rVV10 with zero-point terms was off by 0.18 eV on average (8%), and missed our mark on the changes between like reactions (0.28 eV off, or about 100% of their mean size). On those molecules ωB97M-V (7%) and CCSD(T) (5%) met our marks. The highest step of one atom's removal didn't predict the measured activation energies of eight whole etches of Si and SiO₂, and missed our mark. Three of those, all by halogens or their atoms, had a stage for which no path to a stable product was found, and the other five were off by 0.8 eV on average (about 80%). These checks, and any counts of repeated searches, are from calculations in our DFT code, another code. The quickest 26 of 28 steps that were searched afresh in both codes had the same sort of outcome, though in one a search found only a part of the path. Their r²SCAN+rVV10 barriers and other energies differed by a mean 0.018 eV (under 2%), and by at most 0.05 eV but for two reaction energies (0.13 and 0.28 eV), whose searches probably found different products. The other 2 weren't compared. RPBE has no dispersion term, so can put a state that dispersion binds, as it does a large adsorbed molecule, far too high. The methods' agreement is therefore also counted without it. A value “on a cluster” is a hybrid's on the slab, corrected to the named method on a cluster that is cut from it, and so isn't independent of that hybrid's."], "members": [{"member": "0, (*O)₃SiF, bond to *O (a back bond)", "note": "Its own record lists a doubt.", "r²SCAN+rVV10": 3.05, "HSE06-D3(BJ)": 3.41, "rev-vdW-DF2": 2.99, "RPBE": 3.15}, {"member": "1, (*O)₂SiF₂, bond to *O (a back bond)", "note": "Its own record lists a doubt.", "r²SCAN+rVV10": 2.82, "CCSD(T) on a cluster": 3.46, "HSE06-D3(BJ)": 3.14, "rev-vdW-DF2": 2.66, "RPBE": 2.61, "ωB97M-V on a cluster": 3.48}, {"member": "2, (*O)SiF₃, bond to *O (a back bond)", "note": "Its value was withheld."}], "agreement": {"margin": 0.03, "all methods but RPBE and CCSD(T) on a cluster and ωB97M-V on a cluster": {"on_each_member's_sign": {"agree": 2, "disagree": 0}, "on_each_pair's_order": {"agree": 1, "disagree": 0}}, "all methods": {"on_each_member's_sign": {"agree": 2, "disagree": 0}, "on_each_pair's_order": {"agree": 1, "disagree": 0}}, "HSE06-D3(BJ) against r²SCAN+rVV10": {"on_each_member's_sign": {"agree": 2, "disagree": 0}, "on_each_pair's_order": {"agree": 1, "disagree": 0}, "mean_difference": 0.34, "mean_absolute_difference_as_percent_of_the_mean_size": 11.6, "mean_absolute_difference_in_changes_between_members_as_percent_of_their_mean_size": 17.4}, "rev-vdW-DF2 against r²SCAN+rVV10": {"on_each_member's_sign": {"agree": 2, "disagree": 0}, "on_each_pair's_order": {"agree": 1, "disagree": 0}, "mean_difference": -0.11, "mean_absolute_difference_as_percent_of_the_mean_size": 3.7, "mean_absolute_difference_in_changes_between_members_as_percent_of_their_mean_size": 43.5}, "RPBE against r²SCAN+rVV10": {"on_each_member's_sign": {"agree": 2, "disagree": 0}, "on_each_pair's_order": {"agree": 1, "disagree": 0}, "mean_difference": -0.055, "mean_absolute_difference_as_percent_of_the_mean_size": 5.3, "mean_absolute_difference_in_changes_between_members_as_percent_of_their_mean_size": 134.8}}}, {"quantity": "the largest rise on the whole way from the reactants to the products, any desorption included, in eV", "methods_and_checks": ["Plane-wave PAW DFT on slabs in VASP 6.6.1, with no zero-point terms. A learned potential proposed the structures, r²SCAN+rVV10 converged them, and any other method is a single point on those. Where 17 saddles from the same search were set against experiments, mostly for small molecules on silicon and metals, r²SCAN+rVV10's energy from the gas was off by 0.38 eV on average (70% of their mean size), and too low in 16. Against seven measured activation energies of eliminations from silanes, halodisilanes and germanes in the gas, r²SCAN+rVV10 with zero-point terms was off by 0.18 eV on average (8%), and missed our mark on the changes between like reactions (0.28 eV off, or about 100% of their mean size). On those molecules ωB97M-V (7%) and CCSD(T) (5%) met our marks. The highest step of one atom's removal didn't predict the measured activation energies of eight whole etches of Si and SiO₂, and missed our mark. Three of those, all by halogens or their atoms, had a stage for which no path to a stable product was found, and the other five were off by 0.8 eV on average (about 80%). These checks, and any counts of repeated searches, are from calculations in our DFT code, another code. The quickest 26 of 28 steps that were searched afresh in both codes had the same sort of outcome, though in one a search found only a part of the path. Their r²SCAN+rVV10 barriers and other energies differed by a mean 0.018 eV (under 2%), and by at most 0.05 eV but for two reaction energies (0.13 and 0.28 eV), whose searches probably found different products. The other 2 weren't compared. RPBE has no dispersion term, so can put a state that dispersion binds, as it does a large adsorbed molecule, far too high. The methods' agreement is therefore also counted without it. A value “on a cluster” is a hybrid's on the slab, corrected to the named method on a cluster that is cut from it, and so isn't independent of that hybrid's."], "members": [{"member": "0, (*O)₃SiF, bond to *O (a back bond)", "note": "Its own record lists a doubt.", "r²SCAN+rVV10": 3.05, "HSE06-D3(BJ)": 3.41, "rev-vdW-DF2": 2.99, "RPBE": 3.19}, {"member": "1, (*O)₂SiF₂, bond to *O (a back bond)", "note": "Its own record lists a doubt.", "r²SCAN+rVV10": 2.82, "CCSD(T) on a cluster": 3.46, "HSE06-D3(BJ)": 3.14, "rev-vdW-DF2": 2.66, "RPBE": 2.72, "ωB97M-V on a cluster": 3.48}, {"member": "2, (*O)SiF₃, bond to *O (a back bond)", "note": "Its value was withheld."}], "agreement": {"margin": 0.03, "all methods but RPBE and CCSD(T) on a cluster and ωB97M-V on a cluster": {"on_each_member's_sign": {"agree": 2, "disagree": 0}, "on_each_pair's_order": {"agree": 1, "disagree": 0}}, "all methods": {"on_each_member's_sign": {"agree": 2, "disagree": 0}, "on_each_pair's_order": {"agree": 1, "disagree": 0}}, "HSE06-D3(BJ) against r²SCAN+rVV10": {"on_each_member's_sign": {"agree": 2, "disagree": 0}, "on_each_pair's_order": {"agree": 1, "disagree": 0}, "mean_difference": 0.34, "mean_absolute_difference_as_percent_of_the_mean_size": 11.6, "mean_absolute_difference_in_changes_between_members_as_percent_of_their_mean_size": 17.4}, "rev-vdW-DF2 against r²SCAN+rVV10": {"on_each_member's_sign": {"agree": 2, "disagree": 0}, "on_each_pair's_order": {"agree": 1, "disagree": 0}, "mean_difference": -0.11, "mean_absolute_difference_as_percent_of_the_mean_size": 3.7, "mean_absolute_difference_in_changes_between_members_as_percent_of_their_mean_size": 43.5}, "RPBE against r²SCAN+rVV10": {"on_each_member's_sign": {"agree": 2, "disagree": 0}, "on_each_pair's_order": {"agree": 1, "disagree": 0}, "mean_difference": 0.02, "mean_absolute_difference_as_percent_of_the_mean_size": 4.1, "mean_absolute_difference_in_changes_between_members_as_percent_of_their_mean_size": 104.3}}}, {"quantity": "the saddle's energy from the gas, in eV", "methods_and_checks": ["Plane-wave PAW DFT on slabs in VASP 6.6.1, with no zero-point terms. A learned potential proposed the structures, r²SCAN+rVV10 converged them, and any other method is a single point on those. Where 17 saddles from the same search were set against experiments, mostly for small molecules on silicon and metals, r²SCAN+rVV10's energy from the gas was off by 0.38 eV on average (70% of their mean size), and too low in 16. Against seven measured activation energies of eliminations from silanes, halodisilanes and germanes in the gas, r²SCAN+rVV10 with zero-point terms was off by 0.18 eV on average (8%), and missed our mark on the changes between like reactions (0.28 eV off, or about 100% of their mean size). On those molecules ωB97M-V (7%) and CCSD(T) (5%) met our marks. The highest step of one atom's removal didn't predict the measured activation energies of eight whole etches of Si and SiO₂, and missed our mark. Three of those, all by halogens or their atoms, had a stage for which no path to a stable product was found, and the other five were off by 0.8 eV on average (about 80%). These checks, and any counts of repeated searches, are from calculations in our DFT code, another code. The quickest 26 of 28 steps that were searched afresh in both codes had the same sort of outcome, though in one a search found only a part of the path. Their r²SCAN+rVV10 barriers and other energies differed by a mean 0.018 eV (under 2%), and by at most 0.05 eV but for two reaction energies (0.13 and 0.28 eV), whose searches probably found different products. The other 2 weren't compared. RPBE has no dispersion term, so can put a state that dispersion binds, as it does a large adsorbed molecule, far too high. The methods' agreement is therefore also counted without it. A value “on a cluster” is a hybrid's on the slab, corrected to the named method on a cluster that is cut from it, and so isn't independent of that hybrid's."], "members": [{"member": "0, (*O)₃SiF, bond to *O (a back bond)", "note": "Its own record lists a doubt.", "r²SCAN+rVV10": 2.6, "HSE06-D3(BJ)": 2.98, "rev-vdW-DF2": 2.56, "RPBE": 3.19}, {"member": "1, (*O)₂SiF₂, bond to *O (a back bond)", "note": "Its own record lists a doubt.", "r²SCAN+rVV10": 2.46, "CCSD(T) on a cluster": 3.13, "HSE06-D3(BJ)": 2.78, "rev-vdW-DF2": 2.32, "RPBE": 2.72, "ωB97M-V on a cluster": 3.14}, {"member": "2, (*O)SiF₃, bond to *O (a back bond)", "note": "Its value was withheld."}], "agreement": {"margin": 0.03, "all methods but RPBE and CCSD(T) on a cluster and ωB97M-V on a cluster": {"on_each_member's_sign": {"agree": 2, "disagree": 0}, "on_each_pair's_order": {"agree": 1, "disagree": 0}}, "all methods": {"on_each_member's_sign": {"agree": 2, "disagree": 0}, "on_each_pair's_order": {"agree": 1, "disagree": 0}}, "HSE06-D3(BJ) against r²SCAN+rVV10": {"on_each_member's_sign": {"agree": 2, "disagree": 0}, "on_each_pair's_order": {"agree": 1, "disagree": 0}, "mean_difference": 0.35, "mean_absolute_difference_as_percent_of_the_mean_size": 13.8, "mean_absolute_difference_in_changes_between_members_as_percent_of_their_mean_size": 42.9}, "rev-vdW-DF2 against r²SCAN+rVV10": {"on_each_member's_sign": {"agree": 2, "disagree": 0}, "on_each_pair's_order": {"agree": 1, "disagree": 0}, "mean_difference": -0.09, "mean_absolute_difference_as_percent_of_the_mean_size": 3.6, "mean_absolute_difference_in_changes_between_members_as_percent_of_their_mean_size": 71.4}, "RPBE against r²SCAN+rVV10": {"on_each_member's_sign": {"agree": 2, "disagree": 0}, "on_each_pair's_order": {"agree": 1, "disagree": 0}, "mean_difference": 0.425, "mean_absolute_difference_as_percent_of_the_mean_size": 16.8, "mean_absolute_difference_in_changes_between_members_as_percent_of_their_mean_size": 235.7}}}, {"quantity": "the adsorption energy, in eV", "methods_and_checks": ["Plane-wave PAW DFT on slabs in VASP 6.6.1, with no zero-point terms. A learned potential proposed the structures, r²SCAN+rVV10 converged them, and any other method is a single point on those. Where 17 saddles from the same search were set against experiments, mostly for small molecules on silicon and metals, r²SCAN+rVV10's energy from the gas was off by 0.38 eV on average (70% of their mean size), and too low in 16. Against seven measured activation energies of eliminations from silanes, halodisilanes and germanes in the gas, r²SCAN+rVV10 with zero-point terms was off by 0.18 eV on average (8%), and missed our mark on the changes between like reactions (0.28 eV off, or about 100% of their mean size). On those molecules ωB97M-V (7%) and CCSD(T) (5%) met our marks. The highest step of one atom's removal didn't predict the measured activation energies of eight whole etches of Si and SiO₂, and missed our mark. Three of those, all by halogens or their atoms, had a stage for which no path to a stable product was found, and the other five were off by 0.8 eV on average (about 80%). These checks, and any counts of repeated searches, are from calculations in our DFT code, another code. The quickest 26 of 28 steps that were searched afresh in both codes had the same sort of outcome, though in one a search found only a part of the path. Their r²SCAN+rVV10 barriers and other energies differed by a mean 0.018 eV (under 2%), and by at most 0.05 eV but for two reaction energies (0.13 and 0.28 eV), whose searches probably found different products. The other 2 weren't compared. RPBE has no dispersion term, so can put a state that dispersion binds, as it does a large adsorbed molecule, far too high. The methods' agreement is therefore also counted without it. A value “on a cluster” is a hybrid's on the slab, corrected to the named method on a cluster that is cut from it, and so isn't independent of that hybrid's."], "members": [{"member": "0, (*O)₃SiF, bond to *O (a back bond)", "note": "Its own record lists a doubt.", "r²SCAN+rVV10": -0.44, "CCSD(T) on a cluster": -0.42, "HSE06-D3(BJ)": -0.44, "rev-vdW-DF2": -0.43, "RPBE": 0.04, "ωB97M-V on a cluster": -0.44}, {"member": "1, (*O)₂SiF₂, bond to *O (a back bond)", "note": "Its own record lists a doubt.", "r²SCAN+rVV10": -0.36, "CCSD(T) on a cluster": -0.34, "HSE06-D3(BJ)": -0.36, "rev-vdW-DF2": -0.34, "RPBE": 0.1, "ωB97M-V on a cluster": -0.34}, {"member": "2, (*O)SiF₃, bond to *O (a back bond)", "note": "Its own record lists a doubt.", "r²SCAN+rVV10": -0.4, "CCSD(T) on a cluster": -0.41, "HSE06-D3(BJ)": -0.43, "rev-vdW-DF2": -0.38, "RPBE": 0.23, "ωB97M-V on a cluster": -0.42}], "agreement": {"margin": 0.03, "all methods but CCSD(T) on a cluster and RPBE and ωB97M-V on a cluster": {"on_each_member's_sign": {"agree": 3, "disagree": 0}, "on_each_pair's_order": {"agree": 2, "disagree": 0, "too_close_to_tell": 1}}, "all methods": {"on_each_member's_sign": {"agree": 0, "disagree": 3}, "on_each_pair's_order": {"agree": 1, "disagree": 1, "too_close_to_tell": 1}}, "HSE06-D3(BJ) against r²SCAN+rVV10": {"on_each_member's_sign": {"agree": 3, "disagree": 0}, "on_each_pair's_order": {"agree": 2, "disagree": 0, "too_close_to_tell": 1}, "mean_difference": -0.01, "mean_absolute_difference_as_percent_of_the_mean_size": 2.5, "mean_absolute_difference_in_changes_between_members_as_percent_of_their_mean_size": 37.5}, "rev-vdW-DF2 against r²SCAN+rVV10": {"on_each_member's_sign": {"agree": 3, "disagree": 0}, "on_each_pair's_order": {"agree": 3, "disagree": 0}, "mean_difference": 0.0167, "mean_absolute_difference_as_percent_of_the_mean_size": 4.2, "mean_absolute_difference_in_changes_between_members_as_percent_of_their_mean_size": 12.5}, "CCSD(T) on a cluster against r²SCAN+rVV10": {"on_each_member's_sign": {"agree": 3, "disagree": 0}, "on_each_pair's_order": {"agree": 2, "disagree": 0, "too_close_to_tell": 1}, "mean_difference": 0.01, "mean_absolute_difference_as_percent_of_the_mean_size": 4.2, "mean_absolute_difference_in_changes_between_members_as_percent_of_their_mean_size": 37.5}, "RPBE against r²SCAN+rVV10": {"on_each_member's_sign": {"agree": 0, "disagree": 3}, "on_each_pair's_order": {"agree": 2, "disagree": 1}, "mean_difference": 0.523, "mean_absolute_difference_as_percent_of_the_mean_size": 130.8, "mean_absolute_difference_in_changes_between_members_as_percent_of_their_mean_size": 212.5}, "ωB97M-V on a cluster against r²SCAN+rVV10": {"on_each_member's_sign": {"agree": 3, "disagree": 0}, "on_each_pair's_order": {"agree": 2, "disagree": 0, "too_close_to_tell": 1}, "mean_difference": 0.0, "mean_absolute_difference_as_percent_of_the_mean_size": 3.3, "mean_absolute_difference_in_changes_between_members_as_percent_of_their_mean_size": 50.0}}}, {"quantity": "the reaction energy, in eV", "methods_and_checks": ["Plane-wave PAW DFT on slabs in VASP 6.6.1, with no zero-point terms. A learned potential proposed the structures, r²SCAN+rVV10 converged them, and any other method is a single point on those. Where 17 saddles from the same search were set against experiments, mostly for small molecules on silicon and metals, r²SCAN+rVV10's energy from the gas was off by 0.38 eV on average (70% of their mean size), and too low in 16. Against seven measured activation energies of eliminations from silanes, halodisilanes and germanes in the gas, r²SCAN+rVV10 with zero-point terms was off by 0.18 eV on average (8%), and missed our mark on the changes between like reactions (0.28 eV off, or about 100% of their mean size). On those molecules ωB97M-V (7%) and CCSD(T) (5%) met our marks. The highest step of one atom's removal didn't predict the measured activation energies of eight whole etches of Si and SiO₂, and missed our mark. Three of those, all by halogens or their atoms, had a stage for which no path to a stable product was found, and the other five were off by 0.8 eV on average (about 80%). These checks, and any counts of repeated searches, are from calculations in our DFT code, another code. The quickest 26 of 28 steps that were searched afresh in both codes had the same sort of outcome, though in one a search found only a part of the path. Their r²SCAN+rVV10 barriers and other energies differed by a mean 0.018 eV (under 2%), and by at most 0.05 eV but for two reaction energies (0.13 and 0.28 eV), whose searches probably found different products. The other 2 weren't compared. RPBE has no dispersion term, so can put a state that dispersion binds, as it does a large adsorbed molecule, far too high. The methods' agreement is therefore also counted without it. A value “on a cluster” is a hybrid's on the slab, corrected to the named method on a cluster that is cut from it, and so isn't independent of that hybrid's."], "members": [{"member": "0, (*O)₃SiF, bond to *O (a back bond)", "note": "Its own record lists a doubt. It's to the lowest product found, which is at another bond or site than the path. The path's own is +0.38 eV in r²SCAN+rVV10.", "r²SCAN+rVV10": -0.04, "HSE06-D3(BJ)": 0.08, "rev-vdW-DF2": 0.03, "RPBE": 0.77}, {"member": "1, (*O)₂SiF₂, bond to *O (a back bond)", "note": "Its own record lists a doubt. It's to the lowest product found. The path's own is +0.95 eV in r²SCAN+rVV10. r²SCAN+rVV10 chose that product, and in RPBE the record's other one is lower.", "r²SCAN+rVV10": 0.69, "HSE06-D3(BJ)": 0.79, "rev-vdW-DF2": 0.71}, {"member": "2, (*O)SiF₃, bond to *O (a back bond)", "note": "Its own record lists a doubt. It's to the lowest product found. The path's own is +1.57 eV in r²SCAN+rVV10.", "r²SCAN+rVV10": 1.32, "HSE06-D3(BJ)": 1.41, "rev-vdW-DF2": 1.28, "RPBE": 1.25}]}]}